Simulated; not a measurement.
{"formula": "ReP3", "space_group": "Pnma", "property": "dielectric response", "method": {"name": "r²SCAN perturbation theory, at 0 K", "program": "dft", "known_error": "In our tests against measurements, in r²SCAN, electronic permittivities were typically 5% off (81 crystals)."}, "notes": ["The remaining notes are on the crystal's structure and ground state.", "The ground state's two gaps alone don't show whether spin–orbit coupling has inverted the bands.", "With spin–orbit coupling a gap in r²SCAN is usually too narrow, unless the bands are inverted, so it needn't be nearer the real one than the gap without."], "caution": "Some of these results are doubtful; see the notes after them.", "structure": {"cell": {"a": 15.386, "b": 3.147, "c": 5.13}, "sites": [["Re", "4c", 0.1502, 0.25, 0.1505], ["P", "4c", 0.0129, 0.25, 0.3536], ["P", "4c", 0.2934, 0.25, 0.9789], ["P", "4c", 0.3821, 0.25, 0.323]], "relaxed_in": "r²SCAN", "starting_structure": "a calculated one from the Materials Project"}, "values": {"static_permittivity": null, "electronic_permittivity": null, "ionic_permittivity": null, "refractive_index": null, "principal_refractive_indices": null, "birefringence": null, "reflectance_below_the_gap": null, "electronic_polarisability_Å3_per_formula_unit": null, "static_permittivity_tensor": null, "electronic_permittivity_tensor": null, "born_charges_e": null, "infrared_active_frequencies_cm-1": null, "permittivity_that_each_adds": null, "other_optical_frequencies_cm-1": null, "highest_polar_longitudinal_frequency_cm-1": null}, "ground_state": {"method": "r²SCAN", "program": "dft", "energy_above_hull_meV_per_atom": 13, "magnetic_order": "none"}, "notes_on_the_results": {"notes": ["The k-mesh may be coarse for the vibrations. It wasn't refined further, since a small error in their forces would change the static permittivity by under 4%.", "The numbers that follow are only as calculated, and are too unsure to count as results. In r²SCAN the least direct gap is only 0.24 eV, under our limit of 0.3 eV, below which the response to a field may not be converged.", "Electronic permittivity ε∞, with the ions held: 25.52 along a, 19.68 along b and 20.52 along c, with a mean of 21.91. Well below the gap and above the vibrations, the mean gives a refractive index of 4.681, and the birefringence is 0.615. The least direct gap is only 0.24 eV in r²SCAN, whose gaps are usually too narrow, so the electronic permittivity and the figures that grow with it may be too large. In our tests r²SCAN's ε∞ was 7% above measurement in GaAs, but 29% in Cu₂O, whose band edge has d states.", "Born charges in e, as means over directions: Re −7.20 (principal values −8.14, −7.40 and −6.07), P1 +1.46 (principal values +0.84, +0.85 and +2.70), P2 +3.24 (principal values +1.99, +3.76 and +3.96), P3 +2.51 (principal values +1.22, +2.96 and +3.33).", "Static permittivity, with the ions free and the cell held: 32.1 along a, 39.6 along b and 28.4 along c, with a mean of 33.4. Of the 11.4 that the ions add to the mean permittivity, 6.21 comes from the vibration at 215 cm⁻¹ (kinetic energy 75% P and 25% Re), 1.81 from that at 291 cm⁻¹ (73% P and 27% Re) and 1.16 from that at 246 cm⁻¹ (78% P and 22% Re). The polar vibrations' mean frequency, weighted by what each adds and taken over inverse squares, is 242 cm⁻¹.", "Optical vibrations at Γ, without the longitudinal shift, run from 70 to 559 cm⁻¹, and number 45. The lowest optical vibration's kinetic energy is 76% Re and 24% P, and the highest one's 99% P. With the field that a long polar wave brings, the polar vibrations reach 520 cm⁻¹ at most, so the highest frequency is still the 559 of one that isn't polar.", "Spin–orbit coupling more than halves the gap in r²SCAN, so these values, which leave it out, may be far off.", "The remaining notes are on the crystal's structure and ground state.", "In r²SCAN, a gap as narrow as this crystal's is often half the real one, or less."]}, "run_times": {"this_property": ["r²SCAN DFPT Γ-point phonons, permittivity and Born charges with their ground state (16 atoms, 144 k-points, further k-points of its own for the field's response): 1.9 min on 16 vCPUs (AMD EPYC)."]}}